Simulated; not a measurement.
{"formula": "SnGeSb2", "space_group": "R-3m", "property": "Bader charges", "method": {"name": "r²SCAN+rVV10, with Bader's analysis of the density", "program": "our DFT code", "known_error": "In our tests on over 100 crystals, our DFT code's and VASP's mean charges of an element differed by 0.01 e in the median, and by about 0.3 e at most, in perchlorates, where our DFT code's match a calculation with all the electrons."}, "notes": ["A Bader charge is not an oxidation state: in a salt it's usually smaller, and in an alloy it also counts how the atoms share the space.", "Our own script averages the atoms' charges, and gives any maximum of the density on a bond between two like atoms of a non-metal or metalloid to those atoms.", "Electrons between the atoms, as in an electride, count as an atom's unless the density has a maximum there.", "The values leave out spin–orbit coupling."], "values": {"mean_charges_e": {"Sn": 0.32, "Ge": 0.02, "Sb": -0.17}, "mean_basin_volumes_Å3": {"Sn": 25.1, "Ge": 21.1, "Sb": 29.0}}, "structure": {"cell": {"a": 4.185, "c": 20.606}, "sites": [["Sn", "3a", 0, 0, 0], ["Ge", "3b", 0, 0, 0.5], ["Sb", "6c", 0, 0, 0.2444]], "relaxed_in": "r²SCAN+rVV10", "starting_structure": "a calculated one from the Alexandria database"}, "ground_state": {"method": "r²SCAN+rVV10", "program": "our DFT code", "energy_above_hull_meV_per_atom": 107, "magnetic_order": "none"}, "run_times": {"this_property": ["Our DFT code, r²SCAN+rVV10 single point with Bader charges (4 atoms, 2,048 k-points): 32 s on 4 vCPUs (Intel Xeon)."]}}